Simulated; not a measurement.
{"material": "amorphous SiO₂/largely crystalline HfO₂ with an oxide layer of 75% Po and 25% Ga", "family": "dipole layers between amorphous silica and largely crystalline hafnia", "design": {"dopant": "Po", "codopant": "Ga", "share": 25}, "added_cations_1e14_per_cm2": {"Ga": 1.81, "Po": 5.44}, "method": "Learned potentials made this structure. NEP89 quenched the two films, and PET-MAD relaxed them, and then, with every mass set to 25 u, melted the middle of the stack at 5000 K, held it at 3200 K for 4.5 ps, cooled it to 1400 K in 9 ps and then to 100 K, and relaxed it. r²SCAN at 500 eV (PAW, Γ point, dipole correction) then relaxed it for up to 12 steps, towards 0.12 eV/Å. Atoms tagged 0 stayed where the potentials put them, and those tagged 2 moved as one body. The undoped stacks' and crystalline oxides' values were calculated beforehand in the DFT code, with the same PAW files. A threshold shift is the vacuum step of a blank, which is the same stack with a layer of HfO₂, less this stack's.", "check_against_measurements": "This method missed its check: for six elements, differences between mean shifts were 0.32 V off, where 0.25 was allowed and predicting no change gives 0.44. That supports a large change's direction, and not its size. The other quantities are unchecked. No measured shift was compared for Ga. No measured shift was compared for Po.", "limits": "There is no silicon channel, gate metal or fixed charge, and the layer was put at the interface by hand. The potentials have no explicit long-range electrostatics. PET-MAD's energies favour large dipoles more than r²SCAN's do, so it probably exaggerates differences between layers. The slab's free faces can set its gap. The melt's height is fixed by an assumed volume for each oxide, which the added thickness mostly repeats.", "note": "This is one small glass. Its step scatters from glass to glass by 0.6 to 1.2 V, depending on the layer, so only the mean of many is a prediction. A state's shares are as the DFT code divides it among the atoms, and another division would give other shares.", "zero_of_the_shifts": "The blank only adds HfO₂ to HfO₂, which should shift nothing, yet its vacuum step lies 0.26 ± 0.05 V from that of the stack with no layer, for an unknown cause. So the zero of these shifts is unsure by about that much, and those from the blank were mostly more negative than the measured ones.", "threshold_shift_of_all_cells_V": {"mean": -0.705, "standard_error": 0.066, "cells": 123, "mean_from_the_stack_with_no_layer": -0.446}, "r2SCAN": {"vacuum_step_hafnia_less_silica_eV": 0.129, "slab_gap_eV": 2.156, "highest_filled_state_shares": {"O": 0.95, "Si": 0.0, "Hf": 0.04, "Ga": 0.0, "Po": 0.01}, "lowest_empty_state_shares": {"O": 0.46, "Si": 0.01, "Hf": 0.02, "Ga": 0.0, "Po": 0.51}, "threshold_shift_V": -1.3, "largest_force_left_eV_per_angstrom": 0.097, "dopants": {"Ga": {"effective_coordination_number": 4.4, "oxygen_bond_angstrom": 1.896, "share_of_its_oxygens_on_Si": 0.33, "share_of_its_oxygens_on_Hf": 0.56}, "Po": {"effective_coordination_number": 3.21, "oxygen_bond_angstrom": 2.032, "share_of_its_oxygens_on_Si": 0.17, "share_of_its_oxygens_on_Hf": 0.67}}, "Si_O_Si_bridges": 44, "oxygens_on_one_Si": 8, "O_O_bonds": 0}, "structure_from_the_learned_potentials": {"cell_angstrom": [10.5, 10.5, 29.0], "elements": "O O O O O Si Si O O O O O O O Si O O Si O O O Si Si Si Si O O Si O O O Si O Si O O O O O O O Si O O O Si O Si O O Si Si O O Si O Si O O Si Si O O O Si O Si O O Si O Si Hf Hf Hf Hf Hf O O O O Hf O O Hf O Hf Hf Hf O O O O Hf O Hf O O O O O O O O O O O O O O O Hf Hf O Hf O Hf O O O Hf O Hf O O O O Hf O Hf O Hf Hf Hf O O O O O O O O O Hf Ga O Po O Po Po O Po O Po Po O O O O O O O O Ga O O O", "tags": "11101111001111100001111010001011000001101101100001000001001011000110000121212121212221212211122211122221221121121221221211112211111121221221221111111111111111111111111", "positions_angstrom": [[7.586, 0.186, 10.307], [5.562, 3.301, 12.533], [2.172, 5.048, 9.918], [6.349, 4.383, 5.602], [6.581, 9.092, 8.875], [6.232, 0.084, 9.384], [3.512, 5.698, 10.675], [10.345, 0.686, 15.429], [3.03, 7.819, 5.954], [0.044, 4.913, 8.333], [10.474, 0.147, 9.941], [8.053, 3.058, 11.95], [9.128, 9.703, 12.033], [4.585, 4.699, 9.964], [3.638, 0.938, 10.61], [4.617, 9.996, 6.123], [5.6, 1.878, 5.608], [1.66, 4.864, 8.389], [2.139, 3.711, 7.357], [5.469, 6.408, 13.508], [6.871, 5.322, 11.398], [6.681, 3.697, 11.418], [2.467, 8.956, 9.295], [7.954, 4.515, 5.866], [6.246, 6.712, 10.764], [3.749, 8.804, 8.303], [10.024, 2.492, 7.288], [2.183, 3.877, 5.736], [6.321, 2.961, 9.994], [4.959, 3.397, 7.682], [5.094, 0.187, 10.515], [9.554, 3.021, 11.355], [3.728, 3.622, 5.306], [8.817, 10.15, 6.002], [9.662, 0.844, 5.271], [1.021, 2.878, 5.14], [1.15, 9.013, 8.301], [4.648, 6.963, 10.785], [6.644, 6.503, 9.205], [2.187, 6.271, 7.794], [9.398, 8.601, 18.087], [3.855, 6.349, 13.52], [5.723, 0.973, 8.081], [9.198, 8.535, 9.676], [2.586, 10.425, 9.973], [6.803, 7.678, 8.153], [1.872, 5.429, 5.327], [10.202, 9.527, 8.785], [5.679, 7.827, 6.984], [3.451, 1.287, 12.173], [5.149, 3.364, 6.054], [10.038, 2.383, 5.66], [9.385, 9.998, 7.504], [8.171, 4.303, 7.482], [5.798, 0.552, 6.499], [3.715, 2.257, 9.683], [9.48, 3.697, 8.23], [8.848, 3.365, 5.12], [10.292, 1.7, 11.93], [4.233, 8.568, 6.789], [8.172, 9.208, 10.781], [9.352, 3.116, 9.736], [7.244, 10.468, 6.119], [8.555, 5.945, 5.35], [9.135, 7.288, 6.069], [10.348, 4.31, 11.955], [4.884, 3.289, 9.266], [8.223, 7.359, 7.428], [0.26, 7.228, 6.247], [1.817, 6.752, 6.282], [8.934, 8.699, 5.268], [10.468, 0.124, 11.576], [0.923, 1.362, 23.444], [10.404, 5.112, 19.649], [3.517, 3.112, 22.359], [7.737, 10.156, 18.647], [8.766, 6.612, 22.336], [1.248, 1.229, 18.134], [2.401, 4.861, 22.063], [8.945, 6.66, 20.068], [7.646, 4.863, 22.051], [5.137, 1.349, 19.753], [4.888, 3.116, 23.832], [7.33, 10.106, 23.869], [6.182, 1.361, 23.455], [2.595, 10.3, 16.193], [3.518, 6.614, 22.356], [4.24, 4.058, 15.831], [8.764, 10.112, 22.335], [2.074, 3.11, 23.88], [0.929, 3.32, 19.534], [3.933, 4.319, 17.838], [9.064, 10.095, 20.213], [6.183, 4.862, 23.452], [10.132, 3.112, 23.811], [0.927, 4.86, 23.446], [8.303, 6.742, 16.588], [6.112, 4.601, 15.627], [4.39, 9.092, 17.917], [4.927, 1.368, 21.873], [4.928, 8.362, 21.872], [7.331, 6.612, 23.866], [2.073, 6.612, 23.872], [0.49, 5.863, 17.672], [7.647, 8.362, 22.048], [10.174, 1.366, 21.854], [8.897, 4.684, 18.317], [3.626, 3.103, 20.175], [10.175, 8.366, 21.856], [8.963, 1.379, 18.314], [8.982, 3.007, 20.291], [6.184, 8.36, 23.45], [7.708, 3.134, 18.779], [7.331, 3.113, 23.868], [0.926, 8.363, 23.443], [6.302, 10.17, 20.077], [3.516, 10.115, 22.355], [4.887, 10.115, 23.827], [8.564, 5.983, 13.864], [2.072, 10.113, 23.876], [2.491, 10.109, 18.376], [0.565, 7.114, 12.963], [10.396, 1.361, 19.695], [6.54, 1.412, 18.285], [10.133, 6.613, 23.81], [4.887, 6.614, 23.832], [4.236, 6.635, 20.115], [5.134, 8.448, 19.74], [3.784, 1.332, 18.259], [4.883, 4.755, 19.683], [6.87, 8.064, 18.837], [0.1, 8.359, 19.793], [8.764, 3.113, 22.336], [2.486, 2.857, 18.334], [2.399, 1.364, 22.061], [10.175, 4.86, 21.858], [1.4, 8.443, 18.016], [2.402, 8.366, 22.062], [4.925, 4.867, 21.873], [1.106, 10.113, 19.982], [10.131, 10.118, 23.809], [7.646, 1.362, 22.057], [2.315, 2.933, 16.263], [6.872, 6.323, 14.999], [7.822, 6.445, 18.437], [1.183, 9.959, 12.38], [5.205, 9.124, 15.966], [3.745, 10.044, 20.177], [1.734, 1.222, 15.082], [10.442, 7.451, 16.677], [1.048, 6.652, 20.146], [8.346, 10.035, 14.858], [7.166, 8.004, 11.298], [5.316, 1.418, 13.279], [9.506, 6.206, 12.14], [7.344, 1.123, 14.261], [2.248, 7.878, 10.495], [3.19, 5.527, 12.238], [6.511, 5.129, 18.653], [7.161, 9.87, 16.613], [6.168, 3.117, 20.104], [4.398, 2.203, 14.847], [6.881, 8.594, 14.413], [1.883, 8.252, 12.309], [5.456, 7.211, 16.245], [3.223, 7.863, 13.481], [3.383, 5.463, 14.808]]}, "structure_after_r2SCAN": {"cell_angstrom": [10.5, 10.5, 29.0], "elements": "O O O O O Si Si O O O O O O O Si O O Si O O O Si Si Si Si O O Si O O O Si O Si O O O O O O O Si O O O Si O Si O O Si Si O O Si O Si O O Si Si O O O Si O Si O O Si O Si Hf Hf Hf Hf Hf O O O O Hf O O Hf O Hf Hf Hf O O O O Hf O Hf O O O O O O O O O O O O O O O Hf Hf O Hf O Hf O O O Hf O Hf O O O O Hf O Hf O Hf Hf Hf O O O O O O O O O Hf Ga O Po O Po Po O Po O Po Po O O O O O O O O Ga O O O", "tags": "11101111001111100001111010001011000001101101100001000001001011000110000121212121212221212211122211122221221121121221221211112211111121221221221111111111111111111111111", "positions_angstrom": [[7.572, 0.195, 10.293], [5.529, 3.341, 12.53], [2.155, 5.054, 9.911], [6.349, 4.383, 5.602], [6.583, 9.099, 8.863], [6.216, 0.082, 9.384], [3.491, 5.724, 10.649], [10.211, 0.749, 15.237], [3.03, 7.819, 5.954], [0.044, 4.913, 8.333], [10.455, 0.157, 9.931], [8.025, 3.064, 11.952], [9.112, 9.713, 12.02], [4.562, 4.726, 9.93], [3.616, 0.951, 10.6], [4.617, 9.996, 6.123], [5.6, 1.878, 5.608], [1.66, 4.864, 8.389], [2.139, 3.711, 7.357], [5.417, 6.42, 13.384], [6.872, 5.336, 11.374], [6.659, 3.718, 11.429], [2.465, 8.963, 9.293], [7.954, 4.515, 5.866], [6.221, 6.727, 10.777], [3.749, 8.804, 8.303], [10.024, 2.492, 7.288], [2.183, 3.877, 5.736], [6.294, 2.974, 10.007], [4.959, 3.397, 7.682], [5.072, 0.192, 10.504], [9.525, 3.048, 11.355], [3.728, 3.622, 5.306], [8.817, 10.15, 6.002], [9.662, 0.844, 5.271], [1.021, 2.878, 5.14], [1.15, 9.013, 8.301], [4.623, 6.986, 10.735], [6.642, 6.519, 9.215], [2.187, 6.271, 7.794], [9.194, 8.673, 17.956], [3.81, 6.384, 13.476], [5.723, 0.973, 8.081], [9.196, 8.538, 9.674], [2.577, 10.439, 9.941], [6.803, 7.678, 8.153], [1.872, 5.429, 5.327], [10.202, 9.527, 8.785], [5.679, 7.827, 6.984], [3.406, 1.316, 12.145], [5.149, 3.364, 6.054], [10.038, 2.383, 5.66], [9.385, 9.998, 7.504], [8.171, 4.303, 7.482], [5.798, 0.552, 6.499], [3.702, 2.267, 9.665], [9.48, 3.697, 8.23], [8.848, 3.365, 5.12], [10.27, 1.722, 11.909], [4.233, 8.568, 6.789], [8.162, 9.221, 10.774], [9.322, 3.122, 9.73], [7.244, 10.468, 6.119], [8.555, 5.945, 5.35], [9.135, 7.288, 6.069], [10.301, 4.355, 11.93], [4.868, 3.305, 9.267], [8.223, 7.359, 7.428], [0.26, 7.228, 6.247], [1.817, 6.752, 6.282], [8.934, 8.699, 5.268], [10.438, 0.143, 11.57], [0.628, 1.43, 23.338], [10.13, 5.152, 19.562], [3.223, 3.18, 22.253], [7.448, 10.222, 18.587], [8.471, 6.68, 22.229], [0.987, 1.305, 17.992], [2.107, 4.929, 21.957], [8.684, 6.742, 19.955], [7.352, 4.931, 21.945], [4.86, 1.434, 19.659], [4.594, 3.184, 23.726], [7.036, 10.174, 23.763], [5.888, 1.428, 23.349], [2.419, 10.336, 16.061], [3.224, 6.682, 22.25], [4.113, 4.102, 15.792], [8.469, 10.18, 22.228], [1.78, 3.178, 23.774], [0.662, 3.37, 19.431], [3.706, 4.374, 17.743], [8.792, 10.162, 20.104], [5.888, 4.93, 23.346], [9.838, 3.18, 23.704], [0.633, 4.927, 23.34], [8.11, 6.807, 16.505], [5.982, 4.643, 15.567], [4.141, 9.14, 17.775], [4.633, 1.436, 21.767], [4.634, 8.43, 21.766], [7.037, 6.68, 23.76], [1.779, 6.68, 23.766], [0.33, 5.837, 17.581], [7.353, 8.429, 21.942], [9.88, 1.433, 21.748], [8.636, 4.756, 18.21], [3.353, 3.171, 20.056], [9.881, 8.434, 21.75], [8.702, 1.425, 18.188], [8.711, 3.074, 20.169], [5.89, 8.427, 23.344], [7.437, 3.21, 18.668], [7.036, 3.181, 23.762], [0.632, 8.431, 23.337], [6.014, 10.242, 19.99], [3.222, 10.183, 22.249], [4.592, 10.183, 23.721], [8.518, 6.01, 13.816], [1.778, 10.181, 23.77], [2.224, 10.191, 18.266], [0.514, 7.136, 12.961], [10.122, 1.427, 19.579], [6.266, 1.478, 18.194], [9.839, 6.681, 23.704], [4.592, 6.682, 23.726], [3.967, 6.708, 19.996], [4.863, 8.51, 19.663], [3.512, 1.405, 18.152], [4.625, 4.83, 19.602], [6.596, 8.137, 18.731], [-0.164, 8.414, 19.721], [8.47, 3.181, 22.23], [2.221, 2.937, 18.226], [2.105, 1.432, 21.954], [9.881, 4.928, 21.752], [1.206, 8.464, 17.897], [2.108, 8.434, 21.956], [4.631, 4.935, 21.767], [0.835, 10.186, 19.85], [9.836, 10.186, 23.703], [7.352, 1.429, 21.951], [2.124, 2.987, 16.123], [6.784, 6.367, 14.955], [7.572, 6.522, 18.354], [1.163, 9.977, 12.351], [4.926, 9.117, 15.898], [3.468, 10.088, 20.04], [1.581, 1.29, 14.981], [10.302, 7.455, 16.65], [0.769, 6.713, 20.043], [8.154, 10.002, 14.939], [7.157, 8.017, 11.289], [5.253, 1.483, 13.279], [9.48, 6.23, 12.136], [7.213, 1.052, 14.196], [2.226, 7.886, 10.486], [3.128, 5.576, 12.198], [6.245, 5.229, 18.579], [6.824, 9.929, 16.556], [5.904, 3.193, 19.996], [4.357, 2.241, 14.839], [6.829, 8.57, 14.332], [1.837, 8.262, 12.307], [5.26, 7.225, 16.128], [3.208, 7.915, 13.454], [3.298, 5.507, 14.742]]}, "run_times": ["melt and quench of 2 cells with the learned potential PET-MAD, 64 runs (167 atoms): 2,151 to 11,276 s each on 4 vCPUs (AMD EPYC, Intel Xeon).", "r²SCAN relaxation, 127 runs (167 atoms): 520 to 3,984 s each on 16 vCPUs (AMD EPYC, Intel Xeon).", "HSE06 single point, 4 runs (167 atoms): 663 to 1,108 s each on 16 vCPUs (AMD EPYC, Intel Xeon)."]}